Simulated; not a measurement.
{"formula": "MgAl2O4", "space_group": "Fd-3m", "property": "the optical frequencies, with the atoms that move in each", "method": {"name": "lattice dynamics at Γ, starting from the crystal as relaxed in r²SCAN+D4", "program": "our DFT code", "run_in": "r²SCAN+D4", "as_run": ["Our DFT code calculated the vibrations at Γ from displacements in r²SCAN+D4, for the relaxed crystal."], "in_general": "The harmonic frequencies at the zone centre of the primitive cell are calculated in the ground state's own method and magnetic order, for a metal or an insulator. They leave out the longitudinal shift, anharmonicity and the rest of the zone, so they can't show that a crystal is stable. Against 15 or more crystals' measurements, r²SCAN's and HSE06's highest frequency was typically 2 or 3% off, more if soft. Our DFT code gives the force constants, or VASP the forces on displaced atoms, from which our own scripts take them. The scripts impose the crystal's symmetry and the acoustic sum rule, and find the modes."}, "notes": ["Our DFT code calculated the vibrations at Γ from displacements in r²SCAN+D4, for the relaxed crystal."], "structure": {"origin_choice": 2, "cell": {"a": 8.064}, "sites": [["Mg", "8a", 0.125, 0.125, 0.125], ["Al", "16d", 0.5, 0.5, 0.5], ["O", "32e", 0.2635, 0.2635, 0.2635]], "relaxed_in": "r²SCAN+D4", "starting_structure": "a measured one from the Crystallography Open Database"}, "values": {"lowest_optical_vibration_at_Γ_in_cm⁻¹": 266, "highest_vibration_at_Γ_without_the_longitudinal_shift_in_cm⁻¹": 776}, "notes_on_the_results": {"notes": ["Optical vibrations at Γ in cm⁻¹, each with the element that has the largest share of its kinetic energy: 266 (×3, 80% Al), 311 (×3, 51% Mg), 317 (×3, 70% Mg), 349 (×3, 100% O), 400 (×2, 100% Al), 413 (×2, 100% O), 465 (×3, 80% O), 484 (×3, 52% Al), 566 (×3, 76% O), 588 (×3, 48% Al), 609 (×2, 100% O), 668 (99% Al), 677 (×3, 94% O), 683 (×3, 62% O), 760 (99% O), 776 (100% O). In a polar crystal these are the transverse frequencies.", "Each element's frequency in cm⁻¹, if one of its atoms moved in every primitive cell, all in step, with the other atoms held, as a root mean square over sites and directions: Mg 408, Al 457 and O 533. The root mean square of all the frequencies at Γ, with the three acoustic ones as zero, is 496 cm⁻¹."]}, "run_times": {"this_calculation": ["Our DFT code, r²SCAN+D4 finite-difference Γ-point phonons with their ground state (14 atoms, 4×4×4 k-mesh): 81 s on 4 vCPUs (Intel Xeon)."]}}